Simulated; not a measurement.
{"formula": "CsLaMgI6", "space_group": "P312", "property": "effective masses", "method": {"name": "r²SCAN+rVV10 without spin–orbit coupling or phonons, as the bare bands' conductivity masses, averaged over each edge's carriers at 300 K", "program": "The DFT code and BoltzTraP2 26.3.1"}, "notes": ["A carrier's mass is the harmonic mean over directions.", "The distance to the next band is the least at one k-point, among the states within 0.1 eV of the edge.", "A density-of-states mass gives the effective density of states at 300 K, and can lie under the conductivity mass where a band isn't parabolic.", "Spin–orbit coupling on its heavy atoms can change the masses markedly.", "Values are capped at 50 mₑ. A heavier mass is only rough, and the interpolation's noise can make it far too light.", "Coordinates of k are in the reciprocal axes of the conventional cell.", "The remaining notes are on the crystal's structure and ground state.", "The gap of a halide in r²SCAN+rVV10 is typically 25 to 35% too narrow, by our tests.", "With spin–orbit coupling a gap in r²SCAN+rVV10 is usually too narrow, so it needn't be nearer the real one than the gap without."], "caution": "Some of these results are doubtful; see the notes after them.", "structure": {"cell": {"a": 7.886, "c": 8.25}, "sites": [["Cs", "1a", 0, 0, 0], ["La", "1d", "1/3", "2/3", 0.5], ["Mg", "1f", "2/3", "1/3", 0.5], ["I", "6l", 0.3814, 0.0222, 0.7132]], "relaxed_in": "r²SCAN+rVV10", "starting_structure": "a calculated one from the Alexandria database"}, "values": {"electron_mass_mₑ": "over 50", "electron_masses_by_direction_mₑ": {"in the ab plane": "over 50", "along c": "over 50"}, "electron_density_of_states_mass_mₑ": 13, "effective_density_of_conduction_states_at_300_K_per_cm3": 1.2e+21, "conduction_bottom_at": "Γ", "distance_to_the_next_conduction_band_eV": 0.0, "hole_mass_mₑ": 4.2, "hole_masses_by_direction_mₑ": {"in the ab plane": 3.1, "along c": 15}, "hole_density_of_states_mass_mₑ": 10, "effective_density_of_valence_states_at_300_K_per_cm3": 8.5e+20, "valence_top_at": "near k = (0, 0, 0.39)", "distance_to_the_next_valence_band_eV": 0.0}, "ground_state": {"method": "r²SCAN+rVV10", "program": "dft", "energy_above_hull_meV_per_atom": 77, "magnetic_order": "none"}, "notes_on_the_results": {"notes": ["Electrons, whose edge lies at Γ: 53 mₑ in the ab plane and 180 along c, with a harmonic mean of 69. Their density-of-states mass, with all bands and valleys, is 13.0 mₑ. At the edge's own wavevector, the next band lies 0.07 eV higher. Among the states within 0.1 eV of the edge, that vertical distance falls to zero."], "on_the_method": {"known_error": "We have no test on bands as narrow as its electrons' and holes', whose masses depend strongly on the functional, and whose real carriers often hop as small polarons."}}, "run_times": {"this_property": ["r²SCAN+rVV10 single point with band energies, 2 runs (9 atoms, 3×3×3 k-mesh): 9 s (bands at 1 k-point) and 44 s (bands at 24 k-points) on 4 vCPUs (Intel Xeon).", "r²SCAN+rVV10 single point with band energies, 4 runs (9 atoms, 3×3×3 k-mesh): from 41 s (bands at 146 k-points) to 52 s (bands at 320 k-points) on 16 vCPUs (Intel Xeon), summing to 3.0 min.", "BoltzTraP2, band interpolation and Boltzmann transport (9 atoms, 16 bands, 375 irreducible k-points): 6 s on 4 vCPUs (AMD EPYC).", "Together these used 51 vCPU-minutes."]}}